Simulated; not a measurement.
{"formula": "AgZnGaTe3", "space_group": "Cm", "property": "point defect", "of": {"defect": "Ga vacancy"}, "method": {"name": "HSE06 supercell at one k-point, with the atoms held where r²SCAN+rVV10 left them after a search in PBEsol, and corrected for its size", "program": "VASP 6.6.1, with our DFT code for the band gap and the permittivities, and pydefect 0.10.1 for the correction", "known_error": "This sort of defect wasn't checked systematically, but donors' levels deeper than 0.1 eV were 0.3 eV from measured ones on average, and anion vacancies' 0.5 eV; it binds localised holes less deeply than our study in r²SCAN, by up to 2 eV in the widest gaps."}, "notes": ["The remaining notes are on the crystal's structure and ground state.", "r²SCAN+rVV10 puts Cu's and Ag's filled d levels too high, so such a compound's gap is typically 0.6 to 1.1 eV too narrow, and can close.", "With spin–orbit coupling a gap in r²SCAN+rVV10 is usually too narrow, so it needn't be nearer the real one than the gap without."], "caution": "Some of these results are doubtful; see the notes after them.", "structure": {"cell": {"a": 14.475, "b": 4.325, "c": 6.264, "beta": 115.54}, "sites": [["Ag", "2a", 0, 0, 0], ["Zn", "2a", 0.3327, 0, 0.3272], ["Ga", "2a", 0.6645, 0, 0.6748], ["Te", "2a", 0.1719, 0, 0.4286], ["Te", "2a", 0.4971, 0, 0.7254], ["Te", "2a", 0.8269, 0, 0.0819]], "relaxed_in": "r²SCAN+rVV10", "starting_structure": "a calculated one, made by putting other elements into a structure from the Materials Project or the Crystallography Open Database and relaxing it with the learned potential PET-OMat"}, "values": {"host_band_gap_eV": 0.98, "stable_charges": [0, -1, -2, -3], "further_charges_may_be_stable": true, "transition_levels": [{"charges": "0/-1", "above_valence_band_eV": null, "below_conduction_band_eV": null}, {"charges": "-1/-2", "above_valence_band_eV": null, "below_conduction_band_eV": null}, {"charges": "-2/-3", "above_valence_band_eV": 0.77, "below_conduction_band_eV": 0.21}]}, "ground_state": {"method": "r²SCAN+rVV10", "program": "our DFT code", "energy_above_hull_meV_per_atom": 17, "magnetic_order": "none"}, "notes_on_the_results": {"notes": ["Charges from +3 to −3 were calculated, in a supercell of 48 atoms whose images lie 10.7 Å apart. There, at one mean-value k-point, away from Γ, VASP relaxed 29 defect structures with PBEsol, and then, with r²SCAN+rVV10, the best at each charge that the defect held. A relaxation stops, often at its first step in the second functional, once it is predicted to gain under 4 meV more in the first or 8 meV in the second, and that gain is counted. One that runs out of steps may have up to 50 meV left. The size correction (after Kumagai and Oba) uses a static permittivity of 10.5 to 11.2 by axis, from our DFT code's perturbation theory with r²SCAN. That functional gives this crystal a direct gap of only 0.53 eV, so the permittivity is a rough one, from a coarse k-mesh that avoids the points of high symmetry.", "VASP then ran HSE06 on five of the defect's structures and on the perfect cell, with the atoms held. Those are the states that were stable in r²SCAN or might become so, and the hybrid hasn't tested any other charge. The valence-band top is the perfect cell's highest level, moved by r²SCAN's step from its k-point to the true top, and the gap of 1.0 eV is HSE06's by our DFT code. These values leave out spin–orbit coupling, which narrows the ground state's gap by 0.11 eV.", "A carrier that is widely spread in r²SCAN isn't shown to be localised in the hybrid. In so small a cell its exchange with itself and the size correction then make its level too deep, so that isn't settled. In our tests such acceptors came out 0.15 to 0.35 eV deeper than measured.", "As the Fermi level rises through the gap, the defect's charge goes from 0 to −1, then −2, then −3. (0/−1) is shallow: no deeper state of its hole was found, and a hydrogen-like model with a calculated band mass of 0.29 free-electron masses binds it by roughly 0.033 eV. (−1/−2) isn't settled, and came out 0.13 eV above the valence-band top and 0.84 eV below the conduction-band bottom. (−2/−3) lies 0.77 eV above the valence-band top and 0.21 eV below the conduction-band bottom. No positive state was found to be stable in the gap.", "Counting from the valence-band top, the study from r²SCAN+rVV10's energies, in the same gap, has (0/−1) not settled; (−1/−2) not settled; (−2/−3) at 0.79 eV. That study's energy at a charge of −2 isn't plain r²SCAN's, whose self-interaction tends to spread a carrier. The trapped hole's energy is taken from its orbital, as calculated in the same structure without that carrier. Not all of that study's levels are settled.", "At a charge of −3, its 4 nearest Te (at first 2.58 to 2.69 Å away) move about 0.2 Å inwards. At a charge of −2, with one unpaired electron and 37% of the atoms' spin on one Te, its 4 nearest Te (at first 2.58 to 2.69 Å away) move by 0.1 to 0.4 Å inwards. At a charge of −1, its 4 nearest Te (at first 2.58 to 2.69 Å away) move by up to 0.7 Å inwards, and two Te have formed a bond of 3.07 Å.", "With self-interaction taken out, the study in r²SCAN traps a hole 0.79 eV from the valence-band top, at a charge of −2. Methods can differ by half an eV or more on such a carrier, even on one structure.", "At a charge of −1 or above, the vacancy's holes can bond the anions around it in many ways. So further starting structures brought those anions together, or moved one towards the empty site. The most promising new structures, if any, were also relaxed in r²SCAN+rVV10, and count where it finds them clearly lower. A still lower one isn't ruled out. That near the conduction-band bottom, and at so high a charge, (−2/−3) may not lie in the gap at all, given the error of the correction for the cell's size.", "The study in r²SCAN has these doubts, which the hybrid hasn't tested. With the Fermi level at the conduction-band bottom, Zn on Ga's site and a distant vacancy of Zn together cost 1.2 eV less, so there this vacancy may turn into such a pair."]}, "run_times": {"this_property": ["Our DFT code, r²SCAN single point, 2 runs (6 atoms): 7 s (48 k-points) and 25 s (192 k-points) on 4 vCPUs (Intel Xeon).", "Our DFT code, r²SCAN single point with band energies, 3 runs (6 atoms, 135 k-points): from 12 s (bands at 4 k-points) to 43 s (bands at 204 k-points) on 4 vCPUs (Intel Xeon 6975P-C), summing to 71 s.", "Our DFT code, HSE06 single point with band energies (6 atoms, 100 k-points, bands at 3 k-points): 87 s on 16 vCPUs (AMD EPYC).", "Our DFT code, HSE06 single point (6 atoms, 100 k-points): 37 s on 16 vCPUs (AMD EPYC 9R45).", "Our DFT code, r²SCAN DFPT permittivity and Born charges with their ground state (6 atoms, 48 k-points): 2.8 min on 4 vCPUs (AMD EPYC 9R45).", "Our DFT code, r²SCAN DFPT Γ-point phonons with their ground state (6 atoms, 48 k-points): 9.1 min on 4 vCPUs (AMD EPYC 9R45).", "pydefect, finite-size charge corrections, 46 runs: 2 to 3 s each on 4 vCPUs, summing to 93 s.", "Its runs, timed or not, include those on the perfect crystal, and the semilocal search for the defect's structures."]}}